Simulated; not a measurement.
{"formula": "Y2Pd2Sn", "space_group": "P4/mbm", "property": "orbital make-up of the electronic states", "method": {"name": "r²SCAN, with Löwdin's projections of the states", "program": "our DFT code", "known_error": "In our tests on 61 crystals, our DFT code and VASP agreed within 0.05 eV on a centre and 1 point on a share nine times in ten, but another choice of orbitals often changes a share by 10 to 60% of itself, and typically moves a centre by 0.1 eV, or by 0.3 for an early metal's d and 0.7 for a metal's p."}, "notes": ["Our DFT code projects the states on free atoms' orbitals, made orthogonal by Löwdin's method, and our own script averages over energy, so counts and shares are approximate.", "A shell's centre is the mean energy of the middle 80% of its filled states, over all its element's atoms, and its marks are the means around their 10% and 90% points. Its count includes its share of the bonds, so a formally empty shell has one too.", "Energies are from the Fermi level, and states are counted down to −12 eV, or −17 for Y 4d, Sn 5s and Sn 5p. A shell may have gaps between its marks, so its centre is a mean and needn't be a level. Weight in a distant band can pull a mark far out, and the centre too.", "Densities of states are of both spins, and are converged to about 5%, except beside narrow peaks and in dips. Those at the Fermi level are averaged over about 0.1 eV, so beside a steep edge they take in its tail.", "The rest of the states lies in shells that aren't named, such as most elements' outer s, or in no orbital, as between the atoms. Most metals' empty p shells aren't projected on, so their neighbours' counts and shares take in part of that weight.", "The d shell of Y is wide enough to take in part of the neighbours' states, so its weight in the filled states and at the Fermi level can be too high.", "These states are calculated without spin–orbit coupling, which would split Sn 5p."], "caution": "The crystal's structure or ground state is in some doubt; see the notes after the results.", "structure": {"cell": {"a": 7.673, "c": 3.722}, "sites": [["Y", "4g", 0.1748, 0.6748, 0], ["Pd", "4h", 0.3731, 0.8731, 0.5], ["Sn", "2b", 0, 0, 0.5]], "relaxed_in": "r²SCAN", "starting_structure": "a calculated one from the Alexandria database"}, "values": {"filled_shells": {"Y 4d": {"electrons_per_atom": 2.0, "centre_eV": -2.57, "lower_mark_eV": -5.3, "upper_mark_eV": -0.4}, "Pd 4d": {"electrons_per_atom": 9.3, "centre_eV": -3.49, "lower_mark_eV": -4.4, "upper_mark_eV": -2.3}, "Sn 5s": {"electrons_per_atom": 1.4, "centre_eV": -7.59, "lower_mark_eV": -8.6, "upper_mark_eV": -3.0}, "Sn 5p": {"electrons_per_atom": 2.9, "centre_eV": -2.62, "lower_mark_eV": -4.7, "upper_mark_eV": -0.6}}, "states_at_the_fermi_level_per_eV_per_atom": 0.5, "mean_states_per_eV_per_atom_in_ranges_from_the_fermi_level": {"−1.5 to 0 eV": 0.47, "−0.3 to 0 eV": 0.43, "0 to 0.3 eV": 0.6, "0 to 1.5 eV": 0.48}, "shares_at_the_fermi_level_percent": {"Y 4d": 54, "Sn 5p": 16, "Pd 4d": 10, "Sn 5s": 1, "the rest": 20}, "states_at_the_fermi_level_per_eV_per_atom_of_its_element": {"Y 4d": 0.67, "Pd 4d": 0.12, "Sn 5s": 0.034, "Sn 5p": 0.39}}, "ground_state": {"method": "r²SCAN", "program": "our DFT code", "energy_above_hull_meV_per_atom": 0, "magnetic_order": "none"}, "notes_on_the_results": {"notes": ["Within 1.5 eV of the Fermi level the density of states, per eV and atom and averaged over about 0.1 eV, is highest (0.78) at the upper end of that range. Within 1.5 eV of the Fermi level it is lowest (0.32) at +1.20 eV.", "The remaining notes are on the crystal's structure and ground state.", "Learned potentials relaxed some other structures of this formula and put them higher, and DFT didn't calculate them, so one may still be lower."]}, "run_times": {"this_property": ["Our DFT code, r²SCAN single point with density of states (10 atoms, 250 k-points, 1,458-point k-mesh for the density of states): 19 s on 16 vCPUs (AMD EPYC)."]}}